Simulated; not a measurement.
{"material": "ZnO with Na on 4.17% of the cation sites and Ga on 4.17% of the cation sites, stress-free", "series": ["ZnO with 2 Na on cation sites and 2 X on cation sites, in a cell of 48 formula units, stress-free: the element X changes", "ZnO with n Na on cation sites and n Ga on cation sites, in a cell of 48 formula units, stress-free: the number n changes"], "method": "Plane-wave PAW DFT in our DFT code, with static nuclei, in a neutral periodic cell of 48 formula units, Zn44Na2Ga2O48. Structures were searched with the learned potential PET-MAD, which also proposed the steps, and relaxed on r²SCAN+rVV10's forces at the k-point (¼, ¼, ¼). Values in r²SCAN, PBEsol and LDA are each relaxed again in that functional, on its own lattice, and HSE06's are single points on the r²SCAN+rVV10 structures. Energies, gaps and charges are taken on four k-points that include Γ, after a search for lower electronic states, which also tries spin in the main method, and in the others if the gap is narrow. A gap is between the last filled and the first empty level there, a defect's included. The smooth cutoff is centred at 570 eV, or 510 eV in HSE06. The cell's size and c/a are free, and it keeps its hexagonal or cubic shape. The cations are in one fixed quasi-random arrangement. Coordinations are Hoppe's effective ones, with their weighted bond lengths. The layered structure is the wurtzite's own cell, relaxed with each column's mean buckling held at zero, so it needn't be a minimum. Rock salt and zinc blende have a quasi-random arrangement of their own. Two cells' levels are lined up by the mean electrostatic potential at their O atoms. There is no vibrational, surface or interface energy.", "known_errors": ["The checks against measurements give mean differences, for r²SCAN+rVV10 unless another method is named. Our marks were set beforehand. A value's is in brackets, and changes between compositions or stresses have to be within 50% of their size, with 80% going the right way.", "The lattice constant a, against AlScN and GaScN films: 0.8% off on 13 values (mark 1%); the changes are 31% off; 9 of 9 go the right way. This met our marks.", "The ratio c/a, against AlScN, AlBN, GaScN and ZnMgO films: 0.9% off on 20 values (mark 1.5%); the changes are 33% off; 12 of 12 go the right way. This met our marks.", "The HSE06 gap, against AlScN, AlBN, AlYN and ZnMgO films: 12% off on 13 values (mark 10%); the changes are 39% off; 7 of 8 go the right way. This missed our marks.", "The dopant's share past which rock salt is lower than wurtzite, against where it first appears in films: 33% off on 4 values (mark 25%). This missed our marks. It's 49% against 35 to 40% in AlScN, 37% against 58% in ZnMgO, and 19% against 30% in AlCrN.", "Other dopants weren't checked, nor the effects of vacancies or strain.", "VASP's r²SCAN+rVV10 differs by 1% on 7 energies (of 339 meV per formula unit on average).", "In undoped crystals, on 33 energies (of 350 meV per formula unit on average), the differences from the RPA are 3% for r²SCAN+rVV10, 5% for r²SCAN, 9% for PBEsol, 6% for LDA and 4% for HSE06.", "A doped cell's stress-free phases are searched twice, the second time harder. So a lower form may remain.", "Another quasi-random arrangement of the dopants changed 36 energies between phases by 5% on average, and 27 meV per formula unit at most."], "energy_over_the_wurtzite_phase_meV_per_formula_unit": {"layered hexagonal (held flat)": {"r²SCAN+rVV10": 94.7, "r²SCAN": 106.7, "PBEsol": 109.2, "LDA": 108.9, "HSE06": 120.5, "methods_agree_on_the_sign": "yes"}, "rock salt": {"r²SCAN+rVV10": 121.5, "r²SCAN": 175.6, "PBEsol": 191.5, "LDA": 179.2, "HSE06": 234.5, "methods_agree_on_the_sign": "yes"}, "zinc blende": {"r²SCAN+rVV10": 27.8, "r²SCAN": 28.2, "PBEsol": 23.7, "LDA": 23.6, "HSE06": 33.3, "methods_agree_on_the_sign": "yes"}}, "lowest_of_these": {"r²SCAN+rVV10": "wurtzite", "r²SCAN": "wurtzite", "PBEsol": "wurtzite", "LDA": "wurtzite", "HSE06": "wurtzite"}, "changes": {"from": "ZnO, stress-free", "the layered hexagonal (held flat) phase's energy over the wurtzite phase's, in meV per formula unit": {"r²SCAN+rVV10": -12.9, "r²SCAN": -12.1, "PBEsol": -12.5, "LDA": -15.5, "HSE06": -10.7, "methods_agree_on_the_sign": "yes"}, "the rock salt phase's energy over the wurtzite phase's, in meV per formula unit": {"r²SCAN+rVV10": -30.2, "r²SCAN": -30.3, "PBEsol": -32.7, "LDA": -37.5, "HSE06": -28.9, "methods_agree_on_the_sign": "yes"}, "the zinc blende phase's energy over the wurtzite phase's, in meV per formula unit": {"r²SCAN+rVV10": 10.4, "r²SCAN": 10.2, "PBEsol": 9.7, "LDA": 10.4, "HSE06": 10.4, "methods_agree_on_the_sign": "yes"}, "the wurtzite phase's gap, in eV": {"r²SCAN+rVV10": -0.02, "r²SCAN": -0.03, "PBEsol": -0.01, "LDA": -0.01, "HSE06": -0.06, "methods_agree_on_the_sign": "too close to tell"}, "the wurtzite phase's last filled and first empty levels, in eV": {"HSE06": [0.06, 0.0]}}, "phases": {"wurtzite": {"search": "PET-MAD relaxed 51 starts, of which 51 kept this phase, and r²SCAN+rVV10 refined 2.", "r²SCAN+rVV10": {"a_A": 3.236, "c_A": 5.205, "c_over_a": 1.609, "mean_u": 0.3803, "least_and_most_buckling_of_a_column_A": [0.49, 0.69], "volume_per_cation_site_A3": 23.6, "by_element": {"Zn": {"coordination": 4.0, "bond_A": 1.966, "bader_charge_e": 1.29}, "Na": {"coordination": 4.0, "bond_A": 2.187, "bader_charge_e": 0.85}, "Ga": {"coordination": 4.0, "bond_A": 1.864, "bader_charge_e": 1.91}, "O": {"coordination": 3.9, "bond_A": 1.964, "bader_charge_e": -1.3}}}, "r²SCAN": {"a_A": 3.246, "c_A": 5.221}, "PBEsol": {"a_A": 3.24, "c_A": 5.223}, "LDA": {"a_A": 3.198, "c_A": 5.161}, "gap_eV": {"r²SCAN+rVV10": 1.19, "r²SCAN": 1.23, "PBEsol": 0.71, "LDA": 0.8, "HSE06": 2.51}}, "layered hexagonal (held flat)": {"r²SCAN+rVV10": {"a_A": 3.424, "c_A": 4.431, "c_over_a": 1.294, "mean_u": 0.5, "least_and_most_buckling_of_a_column_A": [0.0, 0.0], "volume_per_cation_site_A3": 22.5, "by_element": {"Zn": {"coordination": 4.4, "bond_A": 2.024, "bader_charge_e": 1.31}, "Na": {"coordination": 4.8, "bond_A": 2.204, "bader_charge_e": 0.85}, "Ga": {"coordination": 4.8, "bond_A": 1.938, "bader_charge_e": 1.94}, "O": {"coordination": 4.4, "bond_A": 2.023, "bader_charge_e": -1.32}}}, "r²SCAN": {"a_A": 3.431, "c_A": 4.456}, "PBEsol": {"a_A": 3.424, "c_A": 4.47}, "LDA": {"a_A": 3.384, "c_A": 4.407}, "gap_eV": {"r²SCAN+rVV10": 1.32, "r²SCAN": 1.37, "PBEsol": 0.84, "LDA": 0.95, "HSE06": 2.59}, "last_filled_and_first_empty_levels'_shifts_from_the_wurtzite_phase_eV": {"HSE06": [-0.03, 0.04]}}, "rock salt": {"search": "PET-MAD relaxed 51 starts, of which 51 kept this phase, and r²SCAN+rVV10 refined 2.", "r²SCAN+rVV10": {"a_A": 4.26, "volume_per_cation_site_A3": 19.32, "by_element": {"Zn": {"coordination": 5.9, "bond_A": 2.125, "bader_charge_e": 1.33}, "Ga": {"coordination": 6.0, "bond_A": 2.015, "bader_charge_e": 1.96}, "Na": {"coordination": 6.0, "bond_A": 2.254, "bader_charge_e": 0.85}, "O": {"coordination": 5.9, "bond_A": 2.123, "bader_charge_e": -1.34}}}, "r²SCAN": {"a_A": 4.273}, "PBEsol": {"a_A": 4.272}, "LDA": {"a_A": 4.219}, "gap_eV": {"r²SCAN+rVV10": 1.53, "r²SCAN": 1.52, "PBEsol": 0.84, "LDA": 1.08, "HSE06": 2.74}, "last_filled_and_first_empty_levels'_shifts_from_the_wurtzite_phase_eV": {"HSE06": [0.02, 0.25]}}, "zinc blende": {"search": "PET-MAD relaxed 51 starts, of which 51 kept this phase, and r²SCAN+rVV10 refined 2.", "r²SCAN+rVV10": {"a_A": 4.553, "volume_per_cation_site_A3": 23.59, "by_element": {"Zn": {"coordination": 4.0, "bond_A": 1.965, "bader_charge_e": 1.28}, "Ga": {"coordination": 4.0, "bond_A": 1.862, "bader_charge_e": 1.9}, "Na": {"coordination": 4.0, "bond_A": 2.177, "bader_charge_e": 0.85}, "O": {"coordination": 3.9, "bond_A": 1.963, "bader_charge_e": -1.29}}}, "r²SCAN": {"a_A": 4.567}, "PBEsol": {"a_A": 4.563}, "LDA": {"a_A": 4.505}, "gap_eV": {"r²SCAN+rVV10": 0.84, "r²SCAN": 0.87, "PBEsol": 0.39, "LDA": 0.48, "HSE06": 2.04}, "last_filled_and_first_empty_levels'_shifts_from_the_wurtzite_phase_eV": {"HSE06": [0.34, -0.14]}}}, "r²SCAN+rVV10_structure_of_the_wurtzite_phase": {"cell_A": [[9.707, 0.0, 0.0], [0.0, 11.208, 0.0], [0.0, 0.0, 10.41]], "fractional_positions": {"Zn": "0.0000 0.0016 0.9996; 0.1669 0.2505 0.9977; 0.9998 0.1664 0.2500; 0.1650 0.4148 0.2486; 0.0017 0.0001 0.4993; 0.1672 0.2501 0.5005; 0.0012 0.1671 0.7491; 0.1667 0.4163 0.7496; 0.0009 0.4992 0.9994; 0.1663 0.7494 0.9986; 0.0023 0.6661 0.2517; 0.1665 0.9179 0.2492; 0.9954 0.4993 0.5039; 0.1619 0.7507 0.5019; 0.9986 0.6650 0.7504; 0.1646 0.9165 0.7517; 0.3330 0.9996 0.9942; 0.5016 0.2492 0.0006; 0.3328 0.1665 0.2460; 0.4983 0.4151 0.2457; 0.4985 0.2489 0.4994; 0.3350 0.1644 0.7503; 0.3332 0.4997 0.0039; 0.5000 0.7481 0.9968; 0.3314 0.6683 0.2496; 0.5005 0.9192 0.2490; 0.5014 0.7511 0.5029; 0.3314 0.6688 0.7493; 0.5004 0.9166 0.7513; 0.6674 0.0000 0.9983; 0.8329 0.2485 0.9986; 0.6679 0.1649 0.2503; 0.8359 0.4145 0.2498; 0.6654 0.9998 0.5009; 0.8325 0.2480 0.5023; 0.6651 0.1647 0.7479; 0.8324 0.4158 0.7512; 0.6685 0.4996 0.0001; 0.8346 0.7512 0.9984; 0.8335 0.9196 0.2526; 0.6693 0.4988 0.5021; 0.8351 0.7529 0.5014; 0.6699 0.6674 0.7514; 0.8354 0.9179 0.7501", "Na": "0.3343 0.0033 0.5004; 0.4998 0.4173 0.7541", "Ga": "0.3306 0.5014 0.4982; 0.6673 0.6676 0.2514", "O": "0.9981 0.0002 0.1887; 0.1639 0.2510 0.1872; 0.0002 0.1685 0.4398; 0.1708 0.4245 0.4409; 0.0001 0.0013 0.6894; 0.1675 0.2508 0.6899; 0.0002 0.1673 0.9390; 0.1680 0.4182 0.9390; 0.9996 0.5007 0.1899; 0.1666 0.7487 0.1888; 0.9967 0.6634 0.4399; 0.1523 0.9074 0.4329; 0.0001 0.4989 0.6916; 0.1636 0.7497 0.6908; 0.9990 0.6660 0.9413; 0.1639 0.9151 0.9433; 0.3341 0.9985 0.1867; 0.5035 0.2500 0.1920; 0.3315 0.1869 0.4288; 0.4921 0.4265 0.4414; 0.3321 0.9964 0.7113; 0.5000 0.2360 0.6831; 0.3339 0.1681 0.9428; 0.5011 0.4179 0.9650; 0.3312 0.5017 0.1957; 0.5082 0.7431 0.1919; 0.3333 0.6606 0.4417; 0.5157 0.9064 0.4320; 0.3181 0.5086 0.6737; 0.5012 0.7478 0.6907; 0.3332 0.6655 0.9396; 0.5020 0.9137 0.9439; 0.6684 0.9993 0.1875; 0.8330 0.2505 0.1888; 0.6671 0.1670 0.4390; 0.8332 0.4144 0.4382; 0.6682 0.9965 0.6905; 0.8336 0.2495 0.6912; 0.6673 0.1657 0.9388; 0.8340 0.4164 0.9424; 0.6685 0.5091 0.1976; 0.8254 0.7461 0.1937; 0.6687 0.6656 0.4301; 0.8334 0.9172 0.4400; 0.6827 0.5089 0.6842; 0.8353 0.7520 0.6895; 0.6687 0.6666 0.9426; 0.8344 0.9161 0.9406"}}, "run_times": ["one phase's search with PET-MAD, and its r²SCAN+rVV10 relaxations in our DFT code, 6 runs (96 atoms): 88 to 191 s each on 8 vCPUs (AMD EPYC 9755, Intel Xeon).", "one route's r²SCAN+rVV10 relaxations and elastic bands in our DFT code, with starts and steps from PET-MAD (96 atoms): 612 s on 8 vCPUs (AMD EPYC 9755).", "r²SCAN+rVV10 single points in our DFT code, with a search for lower electronic states and Bader charges (96 atoms): 1,318 s on 8 vCPUs (AMD EPYC 9755).", "the phases, bands and saddle relaxed again in r²SCAN, in our DFT code, with steps from PET-MAD (96 atoms): 333 s on 8 vCPUs (AMD EPYC 9755).", "r²SCAN single points in our DFT code, with a search for lower electronic states (96 atoms): 190 s on 8 vCPUs (AMD EPYC 9755).", "the phases, bands and saddle relaxed again in PBEsol, in our DFT code, with steps from PET-MAD (96 atoms): 320 s on 8 vCPUs (AMD EPYC 9755).", "PBEsol single points in our DFT code, with a search for lower electronic states (96 atoms): 204 s on 8 vCPUs (AMD EPYC 9755).", "the phases, bands and saddle relaxed again in LDA, in our DFT code, with steps from PET-MAD (96 atoms): 414 s on 8 vCPUs (AMD EPYC 9755).", "LDA single points in our DFT code, with a search for lower electronic states (96 atoms): 212 s on 8 vCPUs (AMD EPYC 9755).", "HSE06 single points in our DFT code, with a search for lower electronic states (96 atoms): 61 s on one H100."]}